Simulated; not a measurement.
{"material": "I4₁/amd YSi₂(101) on Cmcm SrSn(001)", "family": "joints between two conductors", "design": {"substrate": "SrSn", "film": "YSi2", "fit": 1}, "method": "One abrupt interface between two stoichiometric slabs in vacuum, at 0 K, with the film strained to the substrate. Each crystal was relaxed beforehand in r²SCAN+rVV10 in VASP. The learned potential PET-MAD ranked its faces and endings, and with D3 chose the arrangement, and but for a ferromagnet set the film's thinning and inner displacements and each slab's far face, which DFT holds as they are. r²SCAN+rVV10 in our DFT code (PAW, 480 eV, dipole correction) relaxed up to 6 Å on each side of the interface, and the same atoms of each slab alone, for up to three pairs of endings. The values are those of the pair with the highest work of separation less what its two cuts cost in the potential.", "check_against_measurements": {"summary": "The works were compared with published values for 30 pairs. The 6 pairs of solid elements, whose values rest on estimated surface energies, were 0.27 J/m² off (root mean square), but the 24 of a metal on a carbide, nitride or boride, mostly measured as liquid drops and then raised by 28% (the median by which the solid metals' calculated surface energies exceed their liquids' measured surface tensions), were 1.3 J/m² too high on average, and their differences hardly beat predicting none (1.15 against 1.26 J/m²). The work functions of 41 faces, nearly all of elements, were 0.31 eV off, and 0.11 eV too low on average. Works between other compounds, and the distance, are unchecked. About a fifth of the library was added after this comparison: most of its magnets, ordered alloys and semimetals, every crystal of over 24 atoms, and those with Pr, Nd or a noble gas.", "properties": {"work of separation": {"bar": "missed, with an error in a change of 1.18 J/m², against a bar of 0.45 and 1.44 for predicting no change", "least_change_taken_as_resolved": "1.45 J/m²"}, "contact potential": {"bar": "missed, with an error in a change of 0.41 eV, against a bar of 0.30 and 0.82 for predicting no change", "least_change_taken_as_resolved": "0.45 eV"}}}, "known_limit": "Where a line on other endings gives only their values, their warnings weren't printed. Such an ending may have a field, charge in its bands, next to no gap or rearranged atoms, as about half of those in a test of junctions did.", "warnings": ["Nothing tests whether the two crystals would react, or whether this interface could be grown. Other faces, endings or oxygen contents can give very different values."], "substrate": {"formula": "SrSn", "space_group": "Cmcm", "lattice_lengths_A": [5.071, 12.067, 4.5], "face": "(001)", "cells_in_the_ending": 1, "outer_planes_before_relaxing": "SrSn, SrSn at 2.2 Å", "bare_work_function_eV": 3.44}, "film": {"formula": "YSi2", "space_group": "I4_1/amd", "lattice_lengths_A": [3.953, 3.953, 14.593], "face": "(101)", "cells_in_the_ending": 1, "outer_planes_before_relaxing": "Si, Y at 0.6 Å, Y at 1.6 Å, Si at 2.2 Å", "bare_work_function_eV": 3.56}, "fit": "3 cells of YSi₂(101) on 3 of SrSn(001), with [13-1] along [310], in 91.8 Å² and 108 atoms; the film is strained by +1.8% and +0.6% in the plane and −1.1% along its normal", "values": {"work_of_separation_J_per_m2": 1.12, "shortest_distance_across_A": 2.78, "contact_potential_eV": 0.12}, "standard_errors": {}, "definitions": {"work_of_separation_J_per_m2": "The energy to part the interface into two relaxed slabs, with the film still strained.", "shortest_distance_across_A": "The shortest distance between an atom of the substrate and one of the film.", "contact_potential_eV": "The film's work function less the substrate's, on the bare faces that join."}, "search": ["the learned potential PET-MAD, with D3's dispersion, relaxed 48 placings of 3 pairs of endings, and has a work of separation of 1.25 J/m² for this one", "SrSn ends, before relaxing and in one cell of its face, in SrSn, SrSn at 2.2 Å", "YSi₂ ends, before relaxing and in one cell of its face, in Si, Y at 0.6 Å, Y at 1.6 Å, Si at 2.2 Å"], "other_endings": ["in the same DFT with YSi₂ ending in Si, Si at 0.3 Å, Si at 1.0 Å, Y at 1.6 Å, which ranks 0.09 J/m² behind: contact potential +1.28 eV and work of separation 1.04 J/m²", "in the same DFT with YSi₂ ending in Y, Si at 0.6 Å, Si at 1.3 Å, Si at 1.6 Å, which ranks 0.20 J/m² behind: contact potential −0.51 eV and work of separation 1.00 J/m²"], "bonding": "shortest distance across 2.78 Å (Si–Sn, the film's atom first); contacts within 1.17 times their covalent radii and 0.7 Å of both atoms' shortest: Si–Sn 3.3 per nm² at 2.78–2.80 Å, Si–Sr 4.4 per nm² at 2.91–3.26 Å, Y–Sn 4.4 per nm² at 3.15–3.37 Å, Y–Sr 2.2 per nm² at 3.49–3.82 Å", "structure": {"cell_A": [[7.606, 6.034, 0.0], [-7.606, 6.034, 0.0], [0.0, 0.0, 40.96]], "symbols": "Sr Sn Sr Sn Sr Sn Sr Sn Sr Sn Sr Sn Sr Sn Sr Sn Sr Sn Sr Sn Sr Sn Sr Sn Sr Sn Sr Sn Sr Sn Sr Sn Sr Sn Sr Sn Si Si Si Y Y Si Si Si Si Y Y Si Si Si Si Y Y Si Si Si Si Y Y Si Si Si Si Y Y Si Si Si Si Y Y Si Si Si Si Y Y Si Si Si Si Y Y Si Si Si Si Y Y Si Si Si Si Y Y Si Si Si Si Y Y Si Si Si Si Y Y Si", "substrate_atoms": 36, "positions_from_the_learned_potential_A": [[2.54, 7.62, 6.62], [-5.07, 5.17, 6.63], [0.0, 10.38, 8.92], [-0.0, 6.89, 8.95], [2.54, 7.68, 11.25], [-5.07, 5.08, 11.25], [-0.01, 10.39, 13.46], [-0.02, 6.96, 13.53], [2.55, 7.56, 15.77], [-5.09, 5.11, 15.72], [0.02, 10.32, 17.7], [0.01, 6.75, 18.23], [-2.53, 7.62, 6.62], [5.07, 5.17, 6.63], [2.54, 4.35, 8.92], [-5.07, 6.89, 8.95], [-2.54, 7.68, 11.25], [5.07, 5.08, 11.25], [2.53, 4.36, 13.48], [-5.08, 6.98, 13.5], [-2.57, 7.59, 15.85], [5.05, 4.9, 15.66], [2.59, 4.24, 17.98], [-5.14, 6.75, 18.62], [0.0, 1.58, 6.62], [0.0, 5.17, 6.63], [-2.53, 4.35, 8.92], [5.07, 6.89, 8.95], [0.0, 1.64, 11.25], [0.0, 5.08, 11.25], [-2.54, 4.38, 13.48], [5.08, 6.95, 13.55], [0.03, 1.55, 15.85], [0.02, 5.06, 15.8], [-2.64, 4.28, 17.7], [5.07, 6.83, 18.12], [-1.72, 4.7, 34.34], [-2.9, 6.71, 33.97], [2.35, 4.71, 33.48], [0.11, 6.72, 32.83], [-3.52, 4.71, 31.78], [1.85, 4.7, 31.2], [-0.47, 4.7, 30.59], [-1.68, 6.72, 30.28], [3.62, 4.71, 29.62], [1.22, 6.71, 29.0], [-2.32, 4.71, 28.06], [2.88, 4.68, 27.42], [0.57, 4.71, 26.79], [-0.63, 6.71, 26.49], [-2.95, 6.74, 25.87], [2.25, 6.71, 25.23], [-1.3, 4.74, 24.34], [-3.69, 6.71, 23.66], [1.67, 4.75, 23.0], [0.37, 6.71, 22.76], [-2.0, 6.71, 22.05], [3.43, 6.72, 21.46], [-0.37, 4.73, 20.73], [-2.6, 6.74, 19.72], [-1.72, 8.73, 34.34], [4.7, 4.7, 33.97], [2.35, 8.73, 33.48], [0.11, 10.74, 32.83], [-3.52, 8.73, 31.78], [1.85, 8.73, 31.2], [-0.47, 8.73, 30.59], [5.93, 4.71, 30.28], [3.62, 8.73, 29.62], [1.22, 10.73, 29.0], [-2.32, 8.74, 28.06], [2.88, 8.7, 27.42], [0.57, 8.73, 26.79], [-0.63, 10.74, 26.49], [4.66, 4.73, 25.87], [-5.39, 4.7, 25.21], [-1.3, 8.73, 24.3], [3.96, 4.71, 23.64], [1.62, 8.71, 22.94], [0.43, 10.74, 22.69], [5.73, 4.77, 22.06], [-4.24, 4.73, 21.42], [-0.4, 8.64, 20.7], [5.16, 4.62, 19.79], [5.89, 6.71, 34.34], [-2.9, 2.69, 33.97], [-5.26, 6.72, 33.48], [0.11, 2.7, 32.83], [4.09, 6.72, 31.78], [-5.76, 6.71, 31.2], [-0.47, 0.68, 30.59], [-1.68, 2.7, 30.28], [-3.99, 6.72, 29.62], [1.22, 2.69, 29.0], [5.29, 6.73, 28.06], [-4.72, 6.69, 27.42], [0.57, 0.68, 26.79], [-0.63, 2.69, 26.49], [-2.95, 2.72, 25.87], [2.26, 2.7, 25.23], [6.37, 6.7, 24.32], [3.89, 8.72, 23.68], [-5.96, 6.71, 23.0], [0.51, 2.71, 22.74], [-1.83, 2.68, 22.3], [-4.19, 8.73, 21.46], [-0.21, 0.78, 20.56], [-2.48, 2.72, 20.14]], "relaxed_positions_A": [[2.54, 7.62, 6.62], [-5.07, 5.17, 6.63], [0.0, 10.38, 8.92], [-0.0, 6.89, 8.95], [2.54, 7.68, 11.25], [-5.07, 5.08, 11.25], [-0.02, 10.39, 13.47], [-0.01, 6.94, 13.54], [2.58, 7.58, 15.78], [-5.13, 5.08, 15.7], [0.02, 10.33, 17.72], [0.06, 6.75, 18.28], [-2.53, 7.62, 6.62], [5.07, 5.17, 6.63], [2.54, 4.35, 8.92], [-5.07, 6.89, 8.95], [-2.54, 7.68, 11.25], [5.07, 5.08, 11.25], [2.52, 4.37, 13.49], [-5.07, 6.96, 13.51], [-2.62, 7.59, 15.91], [5.03, 4.9, 15.69], [2.59, 4.28, 18.05], [-5.16, 6.79, 18.61], [0.0, 1.58, 6.62], [0.0, 5.17, 6.63], [-2.53, 4.35, 8.92], [5.07, 6.89, 8.95], [0.0, 1.64, 11.25], [0.0, 5.08, 11.25], [-2.54, 4.39, 13.51], [5.08, 6.91, 13.57], [0.02, 1.57, 15.87], [0.03, 5.11, 15.84], [-2.68, 4.33, 17.74], [5.1, 6.85, 18.09], [-1.73, 4.71, 34.39], [-2.91, 6.72, 34.02], [2.34, 4.72, 33.52], [0.1, 6.72, 32.88], [-3.52, 4.71, 31.83], [1.84, 4.71, 31.24], [-0.48, 4.71, 30.64], [-1.69, 6.72, 30.33], [3.61, 4.72, 29.67], [1.22, 6.71, 29.05], [-2.32, 4.72, 28.11], [2.88, 4.69, 27.47], [0.56, 4.71, 26.84], [-0.63, 6.72, 26.54], [-2.95, 6.75, 25.92], [2.25, 6.72, 25.26], [-1.24, 4.73, 24.38], [-3.68, 6.71, 23.7], [1.69, 4.75, 22.98], [0.39, 6.71, 22.75], [-1.95, 6.71, 22.12], [3.49, 6.74, 21.49], [-0.4, 4.74, 20.76], [-2.66, 6.76, 19.82], [-1.73, 8.73, 34.39], [4.7, 4.71, 34.02], [2.34, 8.74, 33.52], [0.1, 10.75, 32.88], [-3.52, 8.73, 31.83], [1.84, 8.73, 31.24], [-0.48, 8.73, 30.64], [5.92, 4.71, 30.33], [3.61, 8.74, 29.67], [1.22, 10.74, 29.05], [-2.32, 8.74, 28.11], [2.88, 8.71, 27.47], [0.56, 8.73, 26.84], [-0.63, 10.74, 26.54], [4.65, 4.73, 25.92], [-5.4, 4.7, 25.23], [-1.24, 8.74, 24.34], [3.97, 4.73, 23.68], [1.64, 8.71, 22.96], [0.45, 10.75, 22.68], [5.72, 4.78, 22.1], [-4.16, 4.74, 21.51], [-0.42, 8.65, 20.74], [5.18, 4.65, 19.83], [5.88, 6.72, 34.39], [-2.91, 2.7, 34.02], [-5.26, 6.73, 33.52], [0.1, 2.7, 32.88], [4.08, 6.72, 31.83], [-5.76, 6.72, 31.24], [-0.48, 0.69, 30.64], [-1.69, 2.7, 30.33], [-4.0, 6.73, 29.67], [1.22, 2.69, 29.05], [5.28, 6.73, 28.11], [-4.73, 6.7, 27.47], [0.56, 0.69, 26.84], [-0.63, 2.7, 26.54], [-2.95, 2.72, 25.92], [2.24, 2.7, 25.25], [6.42, 6.72, 24.36], [3.91, 8.71, 23.72], [-5.94, 6.71, 23.0], [0.52, 2.71, 22.73], [-1.83, 2.68, 22.31], [-4.11, 8.74, 21.56], [-0.24, 0.79, 20.58], [-2.49, 2.72, 20.15]], "largest_force_eV_per_A": 0.03}, "run_times": ["structure search with the learned potential PET-MAD and D3 (108 atoms): 185 s on 16 vCPUs (AMD EPYC).", "r²SCAN+rVV10 relaxation of a slab in our DFT code, 7 runs (36 to 108 atoms): 32 to 168 s each on 16 vCPUs (AMD EPYC, Intel Xeon).", "r²SCAN+rVV10 single point of a slab in our DFT code, 7 runs (36 to 108 atoms): 41 to 258 s each on 16 vCPUs (AMD EPYC, Intel Xeon)."]}